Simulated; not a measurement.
{"formula": "Na3As", "space_group": "P6_3/mmc", "property": "Bader charges", "method": {"name": "r²SCAN, with Bader's analysis of the density", "program": "our DFT code", "known_error": "In our tests on over 100 crystals, our DFT code's and VASP's mean charges of an element differed by 0.01 e in the median, and by about 0.3 e at most, in perchlorates, where our DFT code's match a calculation with all the electrons."}, "notes": ["A Bader charge is not an oxidation state: in a salt it's usually smaller, and in an alloy it also counts how the atoms share the space.", "Our own script averages the atoms' charges, and gives any maximum of the density on a bond between two like atoms of a non-metal or metalloid to those atoms."], "structure": {"cell": {"a": 5.04, "c": 8.976}, "sites": [["Na", "2b", 0, 0, 0.25], ["Na", "4f", "1/3", "2/3", 0.5808], ["As", "2c", "1/3", "2/3", 0.25]], "relaxed_in": "r²SCAN", "starting_structure": "a calculated one from the Materials Project"}, "values": {"mean_charges_e": {"Na": 0.77, "As": -2.32}, "mean_basin_volumes_Å3": {"Na": 11.6, "As": 63.9}}, "ground_state": {"method": "r²SCAN", "program": "our DFT code", "energy_above_hull_meV_per_atom": 0, "magnetic_order": "none"}, "notes_on_the_results": {"notes": ["The remaining notes are on the crystal's structure and ground state.", "At its size, the gap in r²SCAN is typically 20 to 40% too narrow, by our tests, and can be under half the real one."]}, "run_times": {"this_property": ["Our DFT code, r²SCAN single point with Bader charges (8 atoms, 320 k-points): 7 s on 4 vCPUs (AMD EPYC)."]}}